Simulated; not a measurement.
{"formula": "C5H9NO3", "space_group": "P2_1/c", "property": "Bader charges", "method": {"name": "r²SCAN+rVV10, with Bader's analysis of the density", "program": "our DFT code", "known_error": "In our tests on over 100 crystals, our DFT code's and VASP's mean charges of an element differed by 0.01 e in the median, and by about 0.3 e at most, in perchlorates, where our DFT code's match a calculation with all the electrons."}, "notes": ["Sites are numbered by element in the order of the structure's list, and are given only where an element's atoms differ by 0.05 e or more.", "A Bader charge is not an oxidation state: in a salt it's usually smaller, and in an alloy it also counts how the atoms share the space.", "Our own script averages the atoms' charges, and gives any maximum of the density on a bond between two like atoms of a non-metal or metalloid to those atoms.", "The remaining notes are on the crystal's structure and ground state.", "In a crystal of molecules, the gap in r²SCAN+rVV10 was typically 35 to 45% narrower than by G₀W₀ in our tests."], "structure": {"cell": {"a": 8.669, "b": 6.764, "c": 12.213, "beta": 126.83}, "sites": [["C", "4e", 0.0327, 0.2334, 0.4525], ["C", "4e", 0.2391, 0.2253, 0.0019], ["C", "4e", 0.243, 0.5823, 0.4221], ["C", "4e", 0.2581, 0.2439, 0.8849], ["C", "4e", 0.38, 0.1451, 0.624], ["H", "4e", 0.0048, 0.5817, 0.0859], ["H", "4e", 0.0271, 0.2475, 0.5393], ["H", "4e", 0.148, 0.6782, 0.7404], ["H", "4e", 0.1498, 0.1605, 0.302], ["H", "4e", 0.2501, 0.5536, 0.5915], ["H", "4e", 0.3476, -0.0106, 0.5953], ["H", "4e", 0.3694, 0.1719, 0.7074], ["H", "4e", 0.4024, 0.2083, 0.4221], ["H", "4e", 0.5271, 0.1757, 0.6602], ["O", "4e", 0.1031, 0.631, 0.6492], ["O", "4e", 0.2282, 0.045, 0.8312], ["O", "4e", 0.2251, 0.7614, 0.4005], ["N", "4e", 0.2819, 0.4858, 0.5322]], "relaxed_in": "r²SCAN+rVV10", "starting_structure": "a measured one from the Crystallography Open Database"}, "values": {"mean_charges_e": {"C": 0.68, "H": 0.16, "O": -1.21, "N": -1.26}, "charges_of_unlike_sites_e": {"C1": 0.5, "C2": 0.39, "C3": 2.13, "C4": 0.41, "C5": -0.03, "H1": 0.05, "H2": 0.04, "H3": 0.63, "H4": 0.08, "H5": 0.51, "H6": 0.05, "H7": 0.03, "H8": 0.06, "H9": 0.04, "O1": -1.21, "O2": -1.13, "O3": -1.28}, "mean_basin_volumes_Å3": {"C": 6.9, "H": 5.4, "O": 15.5, "N": 13.5}}, "ground_state": {"method": "r²SCAN+rVV10", "program": "our DFT code", "energy_above_hull_meV_per_atom": 149, "magnetic_order": "none"}, "notes_on_the_results": {"notes": ["The remaining notes are on the crystal's structure and ground state.", "Its volume ends 8% smaller than in the measured structure from which it began. The calculation leaves out thermal and zero-point expansion."]}, "run_times": {"this_property": ["Our DFT code, r²SCAN+rVV10 single point with Bader charges (72 atoms, 72 k-points): 45 s on 16 vCPUs (Intel Xeon)."]}}